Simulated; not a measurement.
{"formula": "Rb2Zn2F7", "space_group": "Cmmm", "property": "altermagnetism and spin splitting", "method": {"name": "r²SCAN", "program": "dft", "known_error": "Its classing of a given order agreed with a second analysis for all 137 antiferromagnets in our tests, so it is as sure as the calculated order and structure."}, "notes": ["These values belong to the calculated collinear order, which may well not be the real one, and another order would have others.", "The remaining notes are on the crystal's structure and ground state.", "Without a U, r²SCAN can turn an insulating oxide or halide with moments into a metal.", "r²SCAN can give a metal moments that are too large, or that the real one lacks, and can choose the wrong order."], "values": {"is_altermagnet": false, "largest_spin_moment_within_a_sphere_μB": 0.16}, "structure": {"cell": {"a": 7.583, "b": 12.432, "c": 3.791}, "sites": [["Rb", "4i", 0, 0.2688, 0], ["Zn", "4h", 0.2409, 0, 0.5], ["F", "2c", 0.5, 0, 0.5], ["F", "4g", 0.1948, 0, 0], ["F", "8q", 0.2149, 0.1482, 0.5]], "relaxed_in": "r²SCAN", "starting_structure": "a calculated one from the Alexandria database"}, "ground_state": {"method": "r²SCAN", "program": "dft", "energy_above_hull_meV_per_atom": 68, "magnetic_order": "antiferromagnetic"}, "notes_on_the_results": {"notes": ["In the calculated order, spins are parallel out to 5.46 Å, and opposed in all of the Zn–Zn pairs at 6.22 Å and in all at 7.28 Å. The real crystal's pattern can be another.", "It isn't an altermagnet, since a translation takes one spin's atoms to the other's, which makes the two spins' bands the same at every k-point. None of the orders that were searched is one."]}}